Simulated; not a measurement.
{"formula": "BN", "space_group": "P6_3/mmc", "property": "Seebeck coefficient against doping and temperature", "of": {"carriers": "holes"}, "method": {"name": "Boltzmann equation at a constant relaxation time, on HSE06's bands with spin–orbit coupling, as our own script fitted them to its levels and r²SCAN's", "program": "The DFT code and BoltzTraP2 26.3.1"}, "notes": ["BoltzTraP2 interpolated the bands from 276 k-points that symmetry leaves distinct, and misses further points near the edges by about 1 meV.", "Each mass is that of one parabolic band with as many holes and the same conductivity or Seebeck coefficient.", "The values without an axis are for grains of all orientations side by side.", "While one sign of carrier conducts, the coefficient depends on how the relaxation time changes with energy, and not on its length. The second set of values has scattering in proportion to the density of states, which in doped crystals missed measurements by more, nearly always falling short, and sometimes had the wrong sign.", "Doping only moves the Fermi level in the static crystal's bands, which is crude at 10²¹ per cm³. Phonon drag and polarons are left out, and whether the crystal can be so doped or so heated isn't calculated.", "The remaining notes are on the crystal's structure and ground state.", "The gap in r²SCAN+rVV10 is typically 20 to 30% too narrow, by our tests."], "caution": "Some of these results are doubtful; see the notes after them.", "values": {"net_doping_per_cm3": [1e+18, 1e+19, 1e+20, 1e+21], "seebeck_coefficient_microvolt_per_K": {"300 K": [537, 341, 158, 45], "600 K": [629, 432, 239, 86], "900 K": [685, 487, 292, 122]}, "seebeck_coefficient_with_scattering_by_density_of_states_microvolt_per_K": {"300 K": [486, 291, 119, 26], "600 K": [579, 382, 193, 54], "900 K": [632, 434, 241, 80]}, "seebeck_coefficient_by_axis_microvolt_per_K": {"a": {"300 K": [537, 341, 158, 45], "600 K": [630, 432, 240, 87], "900 K": [685, 487, 292, 123]}, "c": {"300 K": [536, 340, 157, 44], "600 K": [628, 430, 237, 84], "900 K": [682, 484, 289, 118]}}, "conductivity_over_relaxation_time_1e18_per_ohm_m_s": {"300 K": [0.033, 0.33, 3.3, 31], "600 K": [0.033, 0.33, 3.2, 31], "900 K": [0.032, 0.32, 3.2, 31]}, "conductivity_over_relaxation_time_by_axis_1e18_per_ohm_m_s": {"a": {"300 K": [0.04, 0.4, 4.0, 38], "600 K": [0.039, 0.39, 3.9, 38], "900 K": [0.039, 0.39, 3.9, 37]}, "c": {"300 K": [0.02, 0.2, 1.9, 18], "600 K": [0.019, 0.19, 1.9, 18], "900 K": [0.019, 0.19, 1.8, 17]}}, "fermi_level_below_the_valence_band_top_eV": {"300 K": [-0.1, -0.03, 0.04, 0.25], "600 K": [-0.25, -0.13, 0.0, 0.24], "900 K": [-0.42, -0.24, -0.05, 0.22]}, "conductivity_mass_in_electron_masses": {"300 K": [0.85, 0.85, 0.85, 0.9], "600 K": [0.86, 0.86, 0.87, 0.9], "900 K": [0.88, 0.88, 0.88, 0.92]}, "seebeck_mass_in_electron_masses": {"300 K": [1.4, 1.4, 1.4, 1.5], "600 K": [1.4, 1.4, 1.4, 1.5], "900 K": [1.5, 1.5, 1.5, 1.5]}, "highest_power_factor_over_relaxation_time_1e10_W_per_m_K2_s": {"300 K": 8.4, "600 K": 24, "900 K": 46}, "doping_at_that_power_factor_per_cm3": {"300 K": 2e+20, "600 K": 5e+20, "900 K": 1e+21}, "seebeck_coefficient_at_that_power_factor_microvolt_per_K": {"300 K": 130, "600 K": 126, "900 K": 122}, "gap_of_these_bands_eV": 4.77}, "structure": {"cell": {"a": 2.499, "c": 7.006}, "sites": [["B", "2c", "1/3", "2/3", 0.25], ["N", "2b", 0, 0, 0.25]], "relaxed_in": "r²SCAN+rVV10", "starting_structure": "a calculated one from the Materials Project"}, "ground_state": {"method": "r²SCAN+rVV10", "program": "dft", "energy_above_hull_meV_per_atom": 14, "magnetic_order": "none"}, "notes_on_the_results": {"notes": ["The bands are r²SCAN's, corrected by a fit to HSE06's own levels at 68 k-points. Near the edges the fit misses a point that is left out of it by about 1 meV, on average.", "The bands have a gap of 4.77 eV, against a gap of 4.02 eV in r²SCAN with spin–orbit coupling.", "Within 0.3 eV of their top, the valence bands have maxima at K (2 valleys). Valleys with a barrier of under 15 meV between them count as one.", "The highest power factor is sought among the dopings of 10¹⁷ to 10²¹ per cm³ that give the coefficient the carriers' own sign, and leave the Fermi level within 0.5 eV of the gap. At 900 K it is still rising at one of those limits.", "The remaining notes are on the crystal's structure and ground state.", "The crystal lies 14 meV per atom above another structure of this formula, a measured one (COD 9008997) in space group P6_3/mmc too but with its atoms arranged differently."], "on_the_method": {"known_error": "In our only tests with gaps over 1 eV in r²SCAN, on three oxides and TiCoSb, whose gaps reach 2.2 eV, it fell short of all 14 measured coefficients, typically by a third."}}, "run_times": {"this_property": ["r²SCAN single point, 2 runs (4 atoms): 4 s (324 k-points) and 4 s (1,350 k-points) on 4 vCPUs (AMD EPYC).", "r²SCAN single point with band energies, 3 runs (4 atoms, 324 k-points): from 4 s (bands at 154 k-points) to 4 s (bands at 14 k-points) on 4 vCPUs (AMD EPYC), summing to 12 s.", "r²SCAN+SOC single point with band energies, 4 runs (4 atoms, 324 k-points): from 5 s (bands at 20 k-points) to 9 s (bands at 134 k-points) on 4 vCPUs (AMD EPYC), summing to 30 s.", "Gaussian-process model of a hybrid's correction to the bands, 3 runs: 1 to 2 s each on 4 vCPUs (AMD EPYC), summing to 5 s.", "HSE06+SOC single point with band energies, 2 runs (4 atoms, 192 k-points, light settings): 12 s (bands at 20 k-points) and 13 s (bands at 28 k-points) on 16 vCPUs (AMD EPYC).", "BoltzTraP2, band interpolation and Boltzmann transport (4 atoms, 4 bands, 276 irreducible k-points): 13 s on 4 vCPUs (AMD EPYC).", "BoltzTraP2, band interpolation and search for valleys (4 atoms, 4 bands, 276 irreducible k-points): 8 s on 4 vCPUs (AMD EPYC).", "Together these used 12 vCPU-minutes."]}}